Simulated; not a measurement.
{"formula": "EuMg2Bi2", "space_group": "P-3m1", "property": "infrared spectrum", "method": {"name": "PBEsol+U (U = 8.8 eV on Eu), from the harmonic vibrations at Γ and the Born charges", "program": "dft", "known_error": "In our tests of r²SCAN on 200 measured infrared and Raman lines of 41 crystals, half of the frequencies were within 1.6% and nine in ten within 7%, soft ones worst, but no intensity was compared with a measurement; none of those tests was on a magnet or was in PBEsol+U."}, "notes": ["By symmetry, the optical modes are 2A1g + 2Eg, seen in Raman spectra alone; and 2A2u + 2Eu, seen in infrared spectra alone.", "Only a few kinds of bond are examined in naming a mode's motion, so it may also stretch others.", "The lines are at their harmonic, transverse frequencies. Stability away from Γ wasn't calculated. Intensities are areas, averaged over directions and for a mole of the formula as it's written. A relative one has the largest as 100, and is null where symmetry forbids the line. Brackets give the direction of the field that is absorbed. Only the main shares of the kinetic energy are given.", "The remaining notes are on the crystal's structure and ground state.", "r²SCAN can make the volume of a compound of divalent Eu 5% too small.", "r²SCAN puts europium's filled 4f states too high, so the real gap may be much wider than r²SCAN's.", "With spin–orbit coupling a gap in r²SCAN+rVV10 is usually too narrow, so it needn't be nearer the real one than the gap without.", "r²SCAN+rVV10 can choose the wrong magnetic order, or give one to a crystal that really has none."], "caution": "Some of these results are doubtful; see the notes after them.", "values": {"infrared_active_lines": 4, "strongest_line_cm-1": 197, "its_intensity_km_per_mol": 705, "total_intensity_km_per_mol": 1239, "highest_polar_longitudinal_frequency_cm-1": 234, "lines": [{"frequency_cm-1": 56, "symmetry": "Eg", "relative_intensity": null, "raman_active": true, "kinetic_energy": "Bi 93%"}, {"frequency_cm-1": 78, "symmetry": "Eu (⊥ c)", "relative_intensity": 16, "raman_active": false, "kinetic_energy": "Eu 75%, Bi 22%"}, {"frequency_cm-1": 84, "symmetry": "A1g", "relative_intensity": null, "raman_active": true, "kinetic_energy": "Bi 99%"}, {"frequency_cm-1": 90, "symmetry": "A2u (∥ c)", "relative_intensity": 20, "raman_active": false, "kinetic_energy": "Eu 73%, Bi 27%"}, {"frequency_cm-1": 197, "symmetry": "Eu (⊥ c)", "relative_intensity": 100, "raman_active": false, "kinetic_energy": "Mg 89%", "motion": "stretches Mg–Bi"}, {"frequency_cm-1": 202, "symmetry": "A1g", "relative_intensity": null, "raman_active": true, "kinetic_energy": "Mg 99%", "motion": "stretches Mg–Bi"}, {"frequency_cm-1": 215, "symmetry": "Eg", "relative_intensity": null, "raman_active": true, "kinetic_energy": "Mg 93%", "motion": "stretches Mg–Bi"}, {"frequency_cm-1": 219, "symmetry": "A2u (∥ c)", "relative_intensity": 41, "raman_active": false, "kinetic_energy": "Mg 92%", "motion": "stretches Mg–Bi"}]}, "structure": {"cell": {"a": 4.773, "c": 7.8}, "sites": [["Eu", "1a", 0, 0, 0], ["Mg", "2d", "1/3", "2/3", 0.372], ["Bi", "2d", "1/3", "2/3", 0.7521]], "relaxed_in": "r²SCAN+rVV10", "starting_structure": "a measured one from the Crystallography Open Database"}, "ground_state": {"method": "r²SCAN+rVV10", "program": "dft", "energy_above_hull_meV_per_atom": 0, "magnetic_order": "antiferromagnetic"}, "notes_on_the_results": {"notes": ["In r²SCAN+rVV10 the gap is under 0.3 eV, so the crystal was relaxed again in PBEsol+U, with a U of 8.8 eV on Eu. These results are for that crystal, and the structure that is given is the one from which it began. The new cell is 0.1% larger, and its gap on the k-mesh is 0.42 eV.", "The Born charges, as means over directions and each element's atoms, are 2.68 for Eu, 1.84 for Mg and −3.18 for Bi.", "Spin–orbit coupling closes the gap in r²SCAN+rVV10, so these values, which leave it out, may be far off."]}, "run_times": {"this_property": ["PBEsol+U single point, 6 runs (10 atoms, spin-polarised): from 6 s (36 k-points, light settings) to 15 s (256 k-points) on 4 vCPUs (AMD EPYC), summing to 52 s.", "PBEsol+U search for the lowest filling of the orbitals, 2 runs (10 atoms, 9 k-points, spin-polarised, light settings): 4 s each on 4 vCPUs (AMD EPYC).", "PBEsol+U relaxation (10 atoms, 72 k-points, spin-polarised, 3 steps): 10 s on 4 vCPUs (AMD EPYC).", "PBEsol+U single point with band energies (10 atoms, 144 k-points, bands at 76 k-points, spin-polarised): 13 s on 16 vCPUs (AMD EPYC).", "PBEsol+U single point with band energies (10 atoms, 144 k-points, bands at 4 k-points, spin-polarised): 14 s on 4 vCPUs (AMD EPYC).", "PBEsol+U DFPT Γ-point phonons, permittivity and Born charges with their ground state (10 atoms, 144 k-points, 432-point k-mesh for the field's response in a reduced basis, spin-polarised): 9.7 min on 16 vCPUs (AMD EPYC).", "PBEsol+U DFPT permittivity and Born charges with their ground state (10 atoms, 588 k-points, further k-points of its own for the field's response, spin-polarised): 3.4 min on 16 vCPUs (AMD EPYC).", "Together these used 3.6 vCPU-hours."]}}